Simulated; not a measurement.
{"title": "Dissociative adsorption, on bare Pt(111): BH₃ monomer dissociates at its bond to H", "sort": "dissociative adsorption", "process": "Steps of this sort occur in chemical vapour and atomic layer deposition. These molecules and this surface are one of many combinations that were calculated for comparison, and need not be a working process.", "equation": "BH₃ → BH₂* + H*", "notation": "A star marks what is bound to the surface. BH₃ arrives as a monomer. Such compounds can form dimers or chains, and the energies leave out what it takes to part those.", "surface": "bare Pt(111)", "molecules": ["BH₃, borane"], "series": [{"series": "on several surfaces: BH₃ monomer dissociates at its bond to H", "what_changes": "the surface", "here": "bare Pt(111)"}, {"series": "on bare Pt(111): BL₃ dissociates at its bond to L", "what_changes": "the ligand L", "here": "H (monomer)"}], "method": {"slab": "The slab was cut from the bulk crystal, with 4 atomic layers. The lowest 2 are held at the bulk's places. The cell has r²SCAN+rVV10's own lattice constants. For this record DFT relaxed all but the 32 held atoms of the slab's 64 (Pt₆₄), in a periodic cell of 11.10 by 11.10 Å at 120° (1.07 nm²) that is 25 Å high.", "dft": "Plane-wave PAW DFT in our DFT code, with a cutoff of 570 eV (around which the plane waves fade out), a 3×3 mesh of k-points centred on Γ, Gaussian smearing of 0.2 eV and a dipole correction. Each gas is one molecule in a box, at the same cutoff. Structures were converged on r²SCAN+rVV10's own forces, to 0.03 eV/Å unless a doubt says otherwise, by our optimiser, in which a learned potential only chooses the next point. Each energy is then a single point with a search for lower electronic states, magnetic ones included. The values in rev-vdW-DF2 and RPBE are such single points on r²SCAN+rVV10's structures, and not those methods' own minima or saddles. RPBE has no dispersion term, so can put a state that dispersion binds, as it does a large adsorbed molecule, far too high.", "search": "Paths were searched with the potential PET-MAD (PET-MAD-S 1.6, learned from r²SCAN without spin), with D3(BJ) added. From 4 choices of reacting atoms it relaxed 194 poses with the bonds half made, tried to climb from 6 of them to saddles, and drove the bonds from 20 other starts, and found 21 paths, repeats included. The choices were of these sorts: over one Pt atom; with the molecule's B brought to a Pt atom bonded to nine Pt, and its H to a Pt atom bonded to nine Pt. A second learned potential made 123 further searches for saddles and relaxed 200 poses of the adsorbed gas. One of the lowest paths was then tried in DFT. A lower path, or another reaction altogether, may exist. Any barrier between the gas and the path's start wasn't searched for in DFT.", "zero_point_terms": "They are harmonic, from the vibrations of 6 atoms at and around the reacting bonds, with all the others held. Each is for r²SCAN+rVV10's own states, and needn't suit a method whose value is between others."}, "known_errors": ["This sort of step missed our check against measurements. Against 10 barriers from the gas to the dissociation of H₂, CH₄ and NH₃ on elemental metals, derived from experiments, r²SCAN+rVV10 was off by 0.34 eV on average (55% of their mean size), and too low in 9. Of 24 differences over 0.3 eV between those cases, r²SCAN+rVV10 had the right sign in 24, and was off by 0.26 eV (35%) on average. Most of the references are for a rigid face, where ours relaxes. That of H₂ on Ru is on the way in from the gas, where ours is a later saddle. No precursor was checked.", "In 97 random steps of this kind, searched with one potential, a second search with twice the tries found a path more than 0.1 eV lower, or one with no barrier, in 16, where barriers averaged 0.9 eV. Three slower ones hadn't ended, and neither search can find a mechanism that wasn't among its routes.", "On our structures, mostly of non-metals, VASP's single points repeated 133 of r²SCAN+rVV10's barriers to 0.008 eV on average (1% of their mean size), and 159 reaction energies to 0.012 eV (1%). A finer k-mesh moved such values by under 0.01 eV on average (under 1%), and by 0.17 eV at most.", "Energies are electronic ones, extrapolated to no smearing, with no zero-point, thermal or entropy terms and no spin–orbit coupling. They hold for this slab and coverage, and the slab's size wasn't varied for this case."], "doubts": ["Some of these results are doubtful; see the notes after them."], "reacting_bonds": {"site_and_mechanism": "with the molecule's B brought to a Pt atom bonded to nine Pt, and its H to a Pt atom bonded to nine Pt", "bonds_to_break": ["B65–H66"], "pairs_that_the_search_drew_together": ["B65–Pt60", "H66–Pt57"]}, "outcome": "No barrier was found along this path. DFT followed it downhill to the reacted state. It starts 0.17 eV below the reactants apart, with the gas's nearest atom 3.4 Å from one of the surface's. The gas can also stay whole, as the adsorbed complex, and the barrier from that is unknown.", "values": [{"quantity": "barrier from the path's start to its end", "definition": "No saddle was found, in r²SCAN+rVV10. The other methods didn't test that.", "eV": {"r²SCAN+rVV10": 0.0}}, {"quantity": "adsorption energy", "definition": "The energy of the adsorbed complex less that of the reactants apart. It's negative where the gas binds, before it reacts. Only places near the reacting sites were searched.", "eV": {"r²SCAN+rVV10": -2.63, "rev-vdW-DF2": -2.22, "RPBE": -1.56}, "agreement": "The slab's 2 methods with dispersion agree on the sign, and span 0.41 eV, or 16% of r²SCAN+rVV10's value. RPBE, without dispersion, has the same sign as r²SCAN+rVV10.", "zero_point_term_to_add_eV": {"r²SCAN+rVV10": -0.01}}, {"quantity": "reaction energy, with further reactions", "definition": "The energy of the path's end less that of the reactants apart. It's negative where the step releases energy. The product is the minimum in which this path ends, and may not be the lowest. It isn't that of the equation as written, since other bonds have changed too (in the path's end, Pt56–B65, Pt56–H68 and Pt57–B65 formed, and B65–H68 parted).", "eV": {"r²SCAN+rVV10": -3.21, "rev-vdW-DF2": -2.82, "RPBE": -2.23}, "agreement": "The slab's 2 methods with dispersion agree on the sign, and span 0.39 eV, or 12% of r²SCAN+rVV10's value. RPBE, without dispersion, has the same sign as r²SCAN+rVV10.", "zero_point_term_to_add_eV": {"r²SCAN+rVV10": 0.0}}], "states": {"about": "All of these are r²SCAN+rVV10's, unless a key names another method. An atom's number is its place in the cell, and a bonded neighbour is any atom within about 1.3 times the sum of the covalent radii, which at a saddle can be a mere contact. Energies count from the surface before the step, with any arriving gas far away. Stiff vibrations are the harmonic ones above 1300 cm⁻¹, of the atoms around the reacting bonds alone. Where a molecule has no bound empty level, its LUMO is a state of its box. A d band's centre is taken from 10 eV below the Fermi level to 5 eV above. The dipole is the whole cell's, and is positive where its positive end is on top.", "in_order": [{"state": "the surface before the step", "is": "a minimum", "bonded_neighbours_Å": {"Pt57": "9 Pt at 2.78 to 2.79", "Pt60": "9 Pt at 2.77 to 2.79"}, "bader_charges_e": {"Pt57": -0.05, "Pt60": -0.05}, "work_function_eV": 5.82, "d_band_centres_from_the_fermi_level_eV": {"Pt57": -2.42, "Pt60": -2.43}, "dipole_e_Å": 0.0}, {"state": "the arriving gas", "is": "a molecule of BH₃", "lengths_Å": {"B65–H66": 1.19}, "stiff_vibrations_per_cm": [2566, 2691, 2692], "bonded_neighbours_Å": {"B65": "H67 1.19, H68 1.19, H66 1.19", "H66": "B65 1.19"}, "bader_charges_e": {"B65": 1.93, "H66": -0.65}, "homo_lumo_gap_eV": {"r²SCAN+rVV10": 6.27}}, {"state": "the adsorbed complex", "is": "a minimum off the path, the lowest that was found with the gas whole, which may lie at another site", "energy_eV": -2.63, "lengths_Å": {"B65–H66": 1.34, "B65–Pt61": 2.12, "B65–Pt57": 2.12}, "stiff_vibrations_per_cm": [1769, 1823, 1830], "bonded_neighbours_Å": {"Pt57": "H68 1.77, B65 2.12, 9 Pt at 2.71 to 2.99", "Pt61": "H66 1.77, B65 2.12, 9 Pt at 2.71 to 2.99", "B65": "H67 1.33, H66 1.34, H68 1.34, Pt61 2.12, Pt57 2.12, Pt60 2.12", "H66": "B65 1.34, Pt61 1.77"}, "bader_charges_e": {"Pt57": -0.04, "Pt61": -0.04, "B65": 1.18, "H66": -0.33, "sum over the atoms from the gas": 0.19}, "work_function_eV": 5.51, "dipole_e_Å": 0.19, "other_bonds_since_the_reactants": "Pt57–B65, Pt57–H68, Pt60–H67, Pt61–B65 and Pt61–H66 formed"}, {"state": "the path's start", "is": "no minimum, but the point from which DFT's free relaxation began, as the potential's search placed it", "energy_eV": -0.17, "lengths_Å": {"B65–H66": 1.19, "B65–Pt60": 3.93, "H66–Pt57": 3.38}}, {"state": "the path's end", "is": "a minimum", "energy_eV": -3.21, "lengths_Å": {"B65–H66": 2.33, "B65–Pt60": 2.05, "H66–Pt57": 1.55}, "stiff_vibrations_per_cm": [2247, 2253, 2637], "bonded_neighbours_Å": {"Pt57": "H66 1.55, B65 2.12, 9 Pt at 2.77 to 2.91", "Pt60": "B65 2.05, 9 Pt at 2.73 to 2.86", "B65": "H67 1.19, Pt60 2.05, Pt57 2.12, Pt56 2.12", "H66": "Pt57 1.55"}, "bader_charges_e": {"Pt57": -0.17, "Pt60": -0.23, "B65": 1.2, "H66": 0.05, "sum over the atoms from the gas": 0.68}, "work_function_eV": 5.6, "dipole_e_Å": 0.12, "other_bonds_since_the_reactants": "Pt56–B65, Pt56–H68 and Pt57–B65 formed, and B65–H68 parted"}]}, "structures": {"about": "Positions in Å of the reacting groups and the atoms that hold them, with the vacuum along +z. The slab is periodic in its plane, so two bonded atoms may be printed a cell apart. The minima and saddles are r²SCAN+rVV10's.", "the path's start": "Pt56 4.17 4.01 12.79; Pt57 5.55 6.41 12.80; Pt60 6.94 4.01 12.80; B65 6.28 4.48 16.65; H66 5.96 5.43 16.00; H67 7.14 4.57 17.47; H68 5.72 3.44 16.48", "the path's end": "Pt56 4.10 3.99 12.99; Pt57 5.53 6.47 12.99; Pt60 6.96 3.99 12.88; B65 5.63 4.76 14.24; H66 5.54 7.08 14.42; H67 5.71 4.71 15.43; H68 3.58 3.68 14.42"}, "notes_on_the_results": {"doubts": ["By the path's end, Pt56–B65, Pt56–H68 and Pt57–B65 formed, and B65–H68 parted too. The equation doesn't show that, and the energies include it.", "The program warned of the electronic state or energy of the surface before the step (unconfirmed nonmagnetic state).", "The program warned of the electronic state or energy of the path's start (unconfirmed nonmagnetic state).", "The program warned of the electronic state or energy of the path's end (unconfirmed nonmagnetic state).", "The program warned of the electronic state or energy of the adsorbed complex (unconfirmed nonmagnetic state)."]}, "run_times": ["search for the step's paths with the learned potential PET-MAD and D3(BJ) (68 atoms): 1,846 s on 16 vCPUs (AMD EPYC).", "first guesses at the step's saddles with the learned potential PET-MAD and D3(BJ) (68 atoms): 206 s on 16 vCPUs (Intel Xeon).", "searches for saddles and their ends with a learned potential, and not DFT, 3 runs (68 atoms): 5 to 41 s each on one shared H100.", "turning groups about their bonds, with no energies: 2 s on 4 vCPUs (AMD EPYC).", "relaxations with a learned potential, and not DFT, 2 runs (68 atoms): 19 to 23 s each on one shared H100.", "checks of the proposed structures with the learned potential PET-MAD and D3(BJ) (68 atoms): 73 s on 8 vCPUs (AMD EPYC).", "r²SCAN+rVV10 relaxation in our DFT code, with the learned potential PET-MAD choosing the steps, 5 runs (64 to 68 atoms): 84 to 526 s each on 16 vCPUs (AMD EPYC, Intel Xeon).", "r²SCAN+rVV10 single point in our DFT code, with a search for lower electronic states, 7 runs (64 to 68 atoms): 1,506 to 4,708 s each on 16 vCPUs (AMD EPYC, AMD EPYC 9755, Intel Xeon, Intel Xeon 6975P-C, Intel Xeon Platinum 8259CL).", "r²SCAN+rVV10 relaxation of a molecule in our DFT code, with the learned potential PET-MAD choosing the steps (4 atoms): 21 s on 8 vCPUs (AMD EPYC).", "r²SCAN+rVV10 single point of a molecule in our DFT code, with a search for lower electronic states (4 atoms): 26 s on 8 vCPUs (AMD EPYC).", "r²SCAN+rVV10 search for saddles and their ends in our DFT code, with the learned potential PET-MAD choosing the steps (68 atoms): 817 s on 16 vCPUs (AMD EPYC).", "search for the lowest product with the learned potential PET-MAD and D3(BJ) (68 atoms): 271 s on 16 vCPUs (AMD EPYC).", "rev-vdW-DF2 single point of a molecule in our DFT code, with a search for lower electronic states (4 atoms): 20 s on 8 vCPUs (AMD EPYC).", "RPBE single point of a molecule in our DFT code, with a search for lower electronic states (4 atoms): 12 s on 8 vCPUs (AMD EPYC).", "rev-vdW-DF2 single point in our DFT code, with a search for lower electronic states (64 atoms): 333 s on 16 vCPUs (AMD EPYC).", "RPBE single point in our DFT code, with a search for lower electronic states (64 atoms): 292 s on 16 vCPUs (AMD EPYC).", "rev-vdW-DF2 single points on 2 structures in our DFT code, with a search for lower electronic states (68 atoms): 1,278 s on 16 vCPUs (AMD EPYC 9755).", "RPBE single points on 2 structures in our DFT code, with a search for lower electronic states (68 atoms): 755 s on 16 vCPUs (AMD EPYC).", "r²SCAN+rVV10 force constants by finite differences in our DFT code, 3 runs (64 to 68 atoms): 392 to 1,316 s each on 16 vCPUs (AMD EPYC).", "r²SCAN+rVV10 force constants by finite differences in our DFT code (4 atoms): 51 s on 8 vCPUs (AMD EPYC)."]}